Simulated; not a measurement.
{"material": "a (001) superlattice of rutile TiO₂ and ZrO₂, with 7 and 1 planes of cations in turn, stress-free", "wanted": "its permittivity, soft modes and gap, as a capacitor's dielectric", "series": ["a (001) superlattice of rutile TiO₂ and another oxide, with 7 and 1 planes of cations in turn, stress-free: that oxide changes", "a (001) superlattice of rutile TiO₂ and ZrO₂, stress-free: the number of planes of each changes", "a (hkl) superlattice of rutile TiO₂ and ZrO₂, with 7 and 1 planes of cations in turn, stress-free: the layers' plane changes"], "method": "Plane-wave PAW DFT in VASP 6.6.1 (a patched build, r10 and r13), at 0 K and without spin, in a neutral periodic cell, Ti₁₄Zr₂O₃₂. It has a cutoff of 600 eV, mostly the GW potentials, a correction for Pulay stress, and 8 k-points, moved a quarter of a step off Γ. The learned potential PET-MAD searched for distortions from 34 shaken starts, and PBEsol relaxed its lowest 3 minima and went on from the lowest. Each functional relaxed the atoms and the lattice itself, and went on downhill wherever a vibration at Γ was unstable, alone or with a strain, whose stiffness was taken from the learned potential. So only distortions with this cell's period were tried. Force constants are by central differences: along all 141 directions in PBEsol, and along the soft and polar ones (22 in r²SCAN+rVV10 and 25 in the LDA) in the others, with PBEsol's between the rest. Optical permittivities and Born charges are by perturbation theory, which VASP doesn't have for meta-GGAs. So each permittivity that is labelled r²SCAN+rVV10 has that functional's structure and forces, but PBEsol's optical part and Born charges on that structure. For fields of 1 MV/cm, the atoms are relaxed at fixed strain under the field's forces on their zero-field Born charges, with the symmetry that the field leaves. Gaps are on a finer mesh through Γ. A hybrid's is for the r²SCAN+rVV10 structure, as PBEsol's gap there plus the hybrid's change from it on a coarse mesh. The dielectric-dependent hybrid is PBE0 with its share of exact exchange set to 1 over PBEsol's mean optical permittivity there. In the LDA the force constants and the relaxations in a field have a real-space grid twice as fine as the structure's, since the force on Zr is sensitive to it.", "definitions": "Permittivities are relative and at fixed strain, for one domain with classical ions at 0 K, and have no part from moving walls, hopping defects or carriers. a, b and c are the conventional axes of the ideal rutile structure, as this cell deforms them. Where it shears them, values along a, b and c are along the three perpendicular directions that lie nearest to them. A mean is a third of the trace. A numerical range is for every force constant being 0.1 eV/Å² stiffer or softer, and a permittivity is given as over a value where a direction that carries a dipole is too flat to resolve. The permittivity between two fields is the change in electric displacement over the change in field, each applied to the relaxed cell. An axis's soft mode is the lowest transverse vibration that gives at least a tenth of the ions' permittivity along it, or else the one that gives most. Where several give about a tenth, a slight change in the forces can change which that is. A negative frequency is an imaginary one. A polar distortion is one that allows a polarisation which the ions on their ideal sites wouldn't, and may be only a dopant's off-centring. Shifts are from the nearest ideal sites, less the anions' mean shift. Their polarisation has no part from the electrons, and includes that of the atoms that move around a dopant or vacancy, which isn't ferroelectricity. Space groups hold within 0.012 Å, and coordinations are Hoppe's effective ones. A cell's framework is the bonds of the cations on Ti's sites, up to 1.3 times each one's mean length. The cell counts as its phase while it keeps most of the ideal framework's bonds, gains few others, and keeps roughly its shape, so it may be tilted, distorted, or rebuilt around a dopant.", "known_errors": ["Against measurements, where the first method is judged by marks that were set beforehand. In these checks alone, a cell with any polar distortion counts as having a 1/ε of 0, since none of the measured crystals is ferroelectric.", "1/ε of rutile, anatase, SnO₂ and GeO₂ at room temperature, in r²SCAN+rVV10, PBEsol and the LDA: 7 values are off by a mean 27%, 31% and 21%, or with signs −23%, −31% and −19% (mark 20%). That misses.", "1/ε of rutile, titanates and BaZrO₃ under 50 K, in r²SCAN+rVV10, PBEsol and the LDA: 6 values are off by a mean 32%, 49% and 31%, or with signs −27%, −49% and −2.7% (mark 20%). That misses.", "1/ε between undoped oxides or their axes, in r²SCAN+rVV10, PBEsol and the LDA: 20 changes are off by 23%, 24% and 26% of their mean size (mark 50%); the sign is right in 20, 20 and 20 of 20 (mark 80%). That passes. Scored again afterwards, with each polar cell's own permittivity: 20 changes are off by 24%, 26% and 26% of their mean size; the sign is right in 20, 19 and 20 of 20.", "SrTiO₃'s permittivity between ±1 MV/cm at room temperature, from a fit that is probably extrapolated, and which of two directions in rutile a field lowers more, in r²SCAN+rVV10, PBEsol and the LDA: 1 value is off by 39%, 54% and 17%, or with signs 39%, 54% and 17% (mark 30%); the sign is right in 1, 1 and 1 of 1 (mark 100%). That misses.", "Undoped oxides' soft modes at room temperature, in r²SCAN+rVV10, PBEsol and the LDA: 11 values are off by a mean 17%, 27% and 15%, or with signs −14%, −27% and −9% (mark 15%). That misses.", "Undoped oxides' lattice constants at room temperature, in r²SCAN+rVV10, PBEsol and the LDA: 12 values are off by a mean 0.2%, 0.3% and 1.2%, or with signs −0.2%, −0.3% and −1.2% (mark 0.5%). That passes.", "Undoped oxides' optical permittivity, which for the first method is PBEsol's on its structure, in r²SCAN+rVV10, PBEsol and the LDA: 7 values are off by a mean 15%, 16% and 15%, or with signs 15%, 16% and 15% (mark 10%). That misses.", "Undoped oxides' gaps, mostly optical ones, in HSE06, the dielectric-dependent hybrid, r²SCAN+rVV10, PBEsol and the LDA: 18 values are off by a mean 8%, 6%, 29%, 42% and 40%, or with signs −2.6%, 3.0%, −29%, −42% and −40% (mark 10%); 11 changes are off by 38%, 20%, 38%, 48% and 43% of their mean size (mark 50%); the sign is right in 10, 11, 10, 9 and 10 of 11 (mark 80%). That passes.", "No superlattice has a check against measurements.", "Undoped rutile TiO₂ is much too soft here. Its permittivity in r²SCAN+rVV10 is about 270 along a and 440 along c, against a measured 90 and 167 at room temperature, and 115 and 251 at 4 K (Samara and Peercy). So it probably turns polar too readily with strain or dopants. In PBEsol even the stress-free crystal distorts, by its vibration at (½, ½, ¼), which the real one doesn't.", "A ferroelectric cell's permittivity is that of one frozen domain. So a dopant or strain that makes it more polar can lower it here, and yet raise it at room temperature, by bringing the Curie point nearer. No such permittivity has a check against measurements.", "A finer k-mesh moved a soft mode's force constant by up to 0.1 eV/Å² in rutile, anatase and SrTiO₃, which is about 3% of a permittivity of 100, and 30% of one of 1,000. Equivalent axes can differ by as much. Four cases were repeated whole on finer meshes, which moved their gaps by under 1%.", "In the first 63 repeats in Quantum ESPRESSO, with other potentials, PBEsol's 1/ε differed by a median 3%. Soft crystals differed more: KTaO₃'s permittivity was about 330 here and 2,500 there, and BaO's 109 and 75.", "The learned potential slightly favours polar forms. Of the first 135 cells that were searched again from another seed, two ended lower, by 1 and 4 meV per formula unit. "], "doubts": ["Some of these results are doubtful; see the notes after them."], "static_permittivity_normal_to_the_layers": {"r²SCAN+rVV10": 269, "PBEsol": 347, "LDA": 234}, "static_permittivity_along_a_b_c": {"r²SCAN+rVV10": [152, 152, 269], "PBEsol": [165, 165, 347], "LDA": [146, 146, 234]}, "mean_static_permittivity": {"r²SCAN+rVV10": 191, "PBEsol": 226, "LDA": 175}, "principal_static_permittivities": {"r²SCAN+rVV10": [149, 155, 269], "PBEsol": [161, 169, 347], "LDA": [137, 154, 234]}, "optical_permittivity_along_a_b_c": {"PBEsol on the r²SCAN+rVV10 structure": [6.83, 6.83, 8.09], "PBEsol": [6.72, 6.72, 8.04], "LDA": [6.93, 6.93, 8.17]}, "normal to the layers": {"static_permittivity's_numerical_range": {"r²SCAN+rVV10": [246, 299], "PBEsol": [305, 409], "LDA": [219, 254]}, "permittivity_between_fields_of_±1_MV_per_cm": {"r²SCAN+rVV10": 219, "PBEsol": 253, "LDA": 210}, "polarisation_gained_in_each_field_uC_per_cm2": {"r²SCAN+rVV10": [19.34, 19.34], "PBEsol": [22.35, 22.35], "LDA": [18.51, 18.51]}, "energy_stored_in_each_field_J_per_cm3": {"r²SCAN+rVV10": [8.8, 8.8], "PBEsol": [9.82, 9.82], "LDA": [8.86, 8.86]}}, "soft_mode_along_a_b_c_per_cm": {"r²SCAN+rVV10": [51, 51, 74], "PBEsol": [46, 46, 65], "LDA": [56, 56, 81]}, "its_share_of_the_ions'_permittivity": {"r²SCAN+rVV10": [0.25, 0.25, 0.64], "PBEsol": [0.25, 0.25, 0.69], "LDA": [0.23, 0.23, 0.5]}, "the_cell's_lowest_and_highest_optical_vibration_per_cm": {"PBEsol": [29, 797]}, "gap_eV": {"r²SCAN+rVV10": 2.35, "PBEsol": 2.01, "LDA": 1.95, "HSE06": 3.54, "dielectric-dependent hybrid": 3.24}, "dielectric-dependent_hybrid's_share_of_exact_exchange": 0.138, "space_group": {"r²SCAN+rVV10": "Pmna", "PBEsol": "Pmna", "LDA": "Pmna"}, "a_b_c_A": {"r²SCAN+rVV10": [4.624, 4.624, 2.994], "PBEsol": [4.633, 4.633, 2.982], "LDA": [4.588, 4.588, 2.961]}, "angles_deg": {"r²SCAN+rVV10": [90.0, 90.0, 90.6], "PBEsol": [90.0, 90.0, 90.8], "LDA": [90.0, 90.0, 90.5]}, "volume_per_formula_unit_A3": {"r²SCAN+rVV10": 32.0, "PBEsol": 32.0, "LDA": 31.16}, "mean_polar_shift_of_Ti_along_a_b_c_A": {"r²SCAN+rVV10": [0.0, 0.0, 0.0], "PBEsol": [0.0, 0.0, 0.0], "LDA": [0.0, 0.0, 0.0]}, "what_explains_them_in_r²SCAN+rVV10": {"by_element": {"Ti": {"mean_bond_A": 1.953, "shortest_bond_A": 1.873, "coordination": 5.8, "largest_shift_A": 0.16, "mean_PBEsol_born_charge_along_a_b_c_e": [6.01, 6.01, 7.26]}, "Zr": {"mean_bond_A": 2.077, "shortest_bond_A": 2.067, "coordination": 6.0, "largest_shift_A": 0.0, "mean_PBEsol_born_charge_along_a_b_c_e": [5.92, 5.92, 7.67]}, "O": {"largest_shift_A": 0.13, "mean_PBEsol_born_charge_along_a_b_c_e": [-3.0, -3.0, -3.66]}}, "framework's_bonds": {"ideal": 96, "lost": 0, "new": 0}, "valence_edge": {"over_the_mean_potential_at_the_oxygen_cores_eV": 122.71, "elements'_shares": {"O": 0.97}}, "conduction_edge": {"over_the_mean_potential_at_the_oxygen_cores_eV": 125.07, "elements'_shares": {"Ti": 0.95}}}, "changes": {"from": "rutile TiO₂, stress-free", "1000 over the mean static permittivity": {"r²SCAN+rVV10": 2.1, "PBEsol": 2.3, "LDA": 1.6, "methods_agree_on_the_sign": "yes"}, "the gap, in eV": {"r²SCAN+rVV10": 0.14, "PBEsol": 0.14, "LDA": 0.11, "HSE06": 0.14, "dielectric-dependent hybrid": 0.24, "methods_agree_on_the_sign": "yes"}}, "r²SCAN+rVV10_structure": {"cell_A": [[4.598, 4.598, 0.0], [4.649, -4.649, 0.0], [0.0, 0.0, -11.975]], "fractional_positions": {"Ti": "0.0000 0.5212 0.8690; 0.0000 0.5000 0.6250; 0.0000 0.4788 0.3810; 0.5000 0.9788 0.8690; 0.0000 0.0138 0.7479; 0.5000 0.0000 0.6250; 0.0000 0.9862 0.5021; 0.5000 0.0212 0.3810; 0.0000 0.9868 0.2545; 0.0000 0.0132 0.9955; 0.5000 0.4862 0.7479; 0.5000 0.5138 0.5021; 0.5000 0.5132 0.2545; 0.5000 0.4868 0.9955", "Zr": "0.0000 0.5000 0.1250; 0.5000 0.0000 0.1250", "O": "0.0000 0.1951 0.8717; 0.0000 0.8061 0.8712; 0.1954 0.5002 0.7472; 0.0000 0.1951 0.6249; 0.0000 0.8049 0.6251; 0.1954 0.4998 0.5028; 0.0000 0.1939 0.3788; 0.0000 0.8049 0.3783; 0.2005 0.4984 0.2606; 0.0000 0.1857 0.1238; 0.0000 0.8143 0.1262; 0.2005 0.5016 0.9894; 0.5000 0.3049 0.8717; 0.3046 0.9998 0.7472; 0.6954 0.9998 0.7472; 0.5000 0.3049 0.6249; 0.3046 0.0002 0.5028; 0.6954 0.0002 0.5028; 0.5000 0.3061 0.3788; 0.2995 0.0016 0.2606; 0.7005 0.0016 0.2606; 0.5000 0.3143 0.1238; 0.2995 0.9984 0.9894; 0.7005 0.9984 0.9894; 0.5000 0.6939 0.8712; 0.5000 0.6951 0.6251; 0.5000 0.6951 0.3783; 0.5000 0.6857 0.1262; 0.8046 0.5002 0.7472; 0.8046 0.4998 0.5028; 0.7995 0.4984 0.2606; 0.7995 0.5016 0.9894"}}, "notes_on_the_results": {"doubts": ["In the LDA a vibration is so flat that the space group, and the directions of any tilts or polarisation, aren't settled."]}, "run_times": ["a search with the learned potential PET-MAD (48 atoms): 245 s on 16 vCPUs (AMD EPYC).", "PBEsol relaxation in VASP, 5 runs (48 atoms): 486 to 1,331 s each on 32 vCPUs (AMD EPYC, Intel Xeon).", "PBEsol forces on displaced atoms in VASP, 5 runs (48 atoms): 1,201 to 1,773 s each on 32 vCPUs (AMD EPYC, Intel Xeon).", "r²SCAN+rVV10 relaxation in VASP, 2 runs (48 atoms): 1,028 to 1,863 s each on 32 vCPUs (AMD EPYC).", "PBEsol permittivity and Born charges by perturbation theory in VASP, 2 runs (48 atoms): 2,309 to 3,097 s each on 32 vCPUs (AMD EPYC, Intel Xeon).", "r²SCAN+rVV10 forces on displaced atoms in VASP, 4 runs (48 atoms): 1,082 to 1,518 s each on 32 vCPUs (AMD EPYC).", "LDA relaxation in VASP, 2 runs (48 atoms): 535 to 641 s each on 32 vCPUs (Intel Xeon).", "LDA forces on displaced atoms in VASP, 5 runs (48 atoms): 870 to 1,572 s each on 32 vCPUs (AMD EPYC, Intel Xeon).", "r²SCAN+rVV10 relaxation under constant forces in VASP, 3 runs (48 atoms): 1,245 to 2,750 s each on 32 vCPUs (AMD EPYC).", "r²SCAN+rVV10 levels on a fine mesh in VASP (48 atoms): 911 s on 32 vCPUs (AMD EPYC).", "PBEsol relaxation under constant forces in VASP (48 atoms): 1,009 s on 32 vCPUs (AMD EPYC).", "PBEsol levels on a fine mesh in VASP, 2 runs (48 atoms): 476 to 594 s each on 32 vCPUs (AMD EPYC).", "LDA permittivity and Born charges by perturbation theory in VASP (48 atoms): 2,253 s on 32 vCPUs (AMD EPYC).", "LDA relaxation under constant forces in VASP, 2 runs (48 atoms): 454 to 1,345 s each on 32 vCPUs (AMD EPYC, Intel Xeon).", "LDA levels on a fine mesh in VASP (48 atoms): 449 s on 32 vCPUs (AMD EPYC).", "HSE06 single point in VASP (48 atoms): 1,563 s on 32 vCPUs (AMD EPYC).", "dielectric-dependent hybrid single point in VASP (48 atoms): 937 s on 32 vCPUs (AMD EPYC)."]}